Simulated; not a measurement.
{"formula": "Ca2Pd5Zn2Bi", "space_group": "P4/mbm", "property": "relaxed structure and formation energy", "method": {"name": "r²SCAN", "program": "our DFT code", "known_error": "On alloys and other crystals with few anions or none in our tests, it missed measured formation enthalpies by 0.05 eV per atom and volumes by 1.5% on average. Its competing phases and elements may have used any of our builds. Put on one zero, their energies agreed within 0.13 meV per atom in nine of ten, but about one magnetic run in fifty ended in another state."}, "notes": ["A learned potential took the relaxation's first steps, and DFT finished it. No distortion of lower symmetry was looked for, except any that an order of spins or orbitals brings, so the crystal may be unstable against one.", "The values with spin–orbit coupling rest on a further run, with no atom moved. All the others leave it out. In our tests on six compounds, our DFT code and VASP differed by 0.01 eV per atom on average in the coupling's effect on the formation energy.", "The hull is built from a list of measured and predicted phases of these elements, in the same method. Most of those were relaxed by a learned potential and then loosely by DFT, which in a few left the potential's cell as it was.", "In our tests the cohesive energies of 22 transition metals missed by 0.4 eV per atom on average, and a compound carries its elements' errors in proportion.", "Without spin–orbit coupling, which lowers free atoms of Tl, Pb, Bi and Po, the cohesive energy is too high.", "The states at the Fermi level are averaged over about 0.1 eV.", "A label such as Pd1 counts that element's sites, in the structure's order.", "Our list of phases has no other structure of this formula, so none was compared."], "structure": {"cell": {"a": 9.87, "c": 3.786}, "sites": [["Ca", "4g", 0.1778, 0.6778, 0], ["Pd", "2c", 0, 0.5, 0.5], ["Pd", "8j", 0.0699, 0.2148, 0.5], ["Zn", "4g", 0.3826, 0.8826, 0], ["Bi", "2a", 0, 0, 0]], "relaxed_in": "r²SCAN", "before_relaxation": {"source": "a calculated one from the Alexandria database", "space_group": "P4/mbm", "cell": {"a": 9.973, "c": 3.82}, "sites": [["Ca", "4g", 0.1767, 0.6767, 0], ["Pd", "2c", 0, 0.5, 0.5], ["Pd", "8j", 0.0701, 0.2138, 0.5], ["Zn", "4g", 0.3811, 0.8811, 0], ["Bi", "2a", 0, 0, 0]]}}, "values": {"formation_energy_eV_per_atom": -0.651, "energy_above_hull_meV_per_atom": 48, "cohesive_energy_eV_per_atom": 3.64, "band_gap_eV": 0.0, "states_at_fermi_level_per_eV_per_atom": 0.21, "unenhanced_sommerfeld_coefficient_mJ_per_K2_per_mol_of_atoms": 0.5, "density_g_per_cm3": 8.57, "volume_Å3_per_atom": 18.44, "magnetic_order": "none", "formation_energy_with_spin_orbit_eV_per_atom": -0.632, "band_gap_with_spin_orbit_eV": 0.0, "states_at_fermi_level_with_spin_orbit_per_eV_per_atom": 0.21, "dimensions_of_bonding": 3, "is_polar": false, "nearest_neighbours_Å": {"Pd–Zn": 2.5, "Ca–Zn": 2.86, "Pd–Bi": 2.92}, "neighbours": {"Ca": "3 Zn (1 at 2.86 and 2 at 2.97 Å), 10 Pd (2 at 3.12, 4 at 3.15 and 4 at 3.27 Å) and 2 Bi at 3.63 Å", "Pd1": "4 Zn at 2.50 Å, 4 Pd at 2.90 Å and 4 Ca at 3.12 Å", "Pd2": "2 Zn at 2.56 Å (95° apart), 4 Pd (1 at 2.90, 1 at 3.01 and 2 at 3.15 Å), 2 Bi at 2.92 Å and 4 Ca (2 at 3.15 and 2 at 3.27 Å)", "Zn": "6 Pd (2 at 2.50 and 4 at 2.56 Å) and 3 Ca (1 at 2.86 and 2 at 2.97 Å)", "Bi": "8 Pd at 2.92 Å and 4 Ca at 3.63 Å"}, "shortest_distances_of_other_pairs_Å": {"Zn–Zn": 3.28, "Ca–Ca": 3.79, "Bi–Bi": 3.79, "Zn–Bi": 3.95}, "lowest_mixture_of_other_formulas": [{"formula": "PdZn", "space_group": "P4/mmm", "share_of_atoms": 0.4, "formation_energy_eV_per_atom": -0.596, "structure_is_from": "the Materials Project"}, {"formula": "CaPd2", "space_group": "Fd-3m", "share_of_atoms": 0.3, "formation_energy_eV_per_atom": -0.716, "structure_is_from": "the Materials Project"}, {"formula": "CaPdBi", "space_group": "Pnma", "share_of_atoms": 0.3, "formation_energy_eV_per_atom": -0.82, "structure_is_from": "the Materials Project"}], "energy_above_that_mixture_meV_per_atom": 48}, "notes_on_the_results": {"notes": ["The formation energy is relative to fcc Ca, fcc Pd (ferromagnetic in r²SCAN, unlike the real metal; the moments lower that metal by about 10 meV per Pd atom), hcp Zn and rhombohedral Bi.", "No lower state came from starting with parallel spins."]}, "run_times": {"relaxation_and_ground_state": ["The learned potential PET-MAD, first guess at the structure, which DFT may not use (20 atoms): 8 s on 4 vCPUs (AMD EPYC).", "Our DFT code, r²SCAN single point, 4 runs (20 atoms): from 26 s (90 k-points, light settings) to 65 s (90 k-points, spin-polarised, light settings) on 4 vCPUs (Intel Xeon), summing to 2.8 min.", "Our DFT code, r²SCAN single point (20 atoms, 252 k-points): 21 s on 16 vCPUs (Intel Xeon).", "Our DFT code, r²SCAN relaxation, 2 runs (20 atoms): 15 s (108 k-points, 5 steps) and 25 s (252 k-points, 4 steps) on 16 vCPUs.", "Our DFT code, r²SCAN single point with band energies (20 atoms, 112 k-points, bands at 90 k-points): 28 s on 16 vCPUs (Intel Xeon).", "Our DFT code, r²SCAN single point with density of states (20 atoms, 72 k-points, 576-point k-mesh for the density of states): 23 s on 16 vCPUs (Intel Xeon).", "Our DFT code, r²SCAN+SOC single point with density of states (20 atoms, 72 k-points, 576-point k-mesh for the density of states): 46 s on 16 vCPUs (AMD EPYC).", "Together these used 54 vCPU-minutes."]}}